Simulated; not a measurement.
{"material": "amorphous Ge₃₆As₁₈Te₄₆", "family": "selector and phase-change alloys", "design": {"base": "Te", "second": "Ge", "second_percent": 36, "third": "As", "third_percent": 18, "fourth": null, "fourth_percent": 0}, "nominal_atomic_percent": {"As": 18.0, "Ge": 36.0, "Te": 46.0}, "method": "One cell of this glass, which learned potentials quenched from the melt and DFT then relaxed. One cell's values scatter about the glass's. The melts were cooled under a load, which was chosen to bring six trial glasses near their measured densities. So fast a quench leaves more disorder than a real glass has, and the composition may really crystallise or unmix. VASP then calculated the cells in r²SCAN+rVV10 at one k-point, without spin. A cell counts as relaxed if no force is over 0.15 eV/Å. A learned potential proposes how the ions follow a strain or a field, and directions in which it slides are pinned. That can leave one cell's modulus a fifth too high. The moduli are Voigt's averages, an upper bound. Neighbours are counted within 0.4 Å of the sum of their covalent radii but not across four-membered rings, and their means are over the atoms. The mean bond length averages each kind of bond's median. The formation energy is from the elements' crystals and molecules, whose runs had their own cutoff and k-meshes, with no correction. The electrons' responses are plain r²SCAN's. The spectrum is of independent electrons on a finer mesh, with the empty bands raised by HSE06's shift. Tauc's line is fitted where α is 100,000 to 400,000 per cm. The index is at 1550 nm, from that spectrum alone. The index leaves out the defects' absorption, below the Tauc gap or under 0.25 eV in r²SCAN. A nearly gapless cell's index can be a fifth from the others'.", "check_against_measurements": {"summary": "Against measurements on chalcogenide films and glasses, this method's mean error, and its root-mean-square error in a change, were: density 3% low and 4% (32 cases, and 1 with no value); Young's modulus 14% low and 20% (32 cases); index 7% high and 11% (18 cases); dielectric constant κ 4% high and 24% (8 cases, and 2 with no value); Tauc gap 22% low and 29% (27 cases). Over amorphous materials of all sorts, they were 1% high and 2% for 50 bond lengths, and 1% high and 13% for 53 coordination numbers. Between like materials the Tauc gap did no better than predicting no change. There were too few cases to judge dielectric constant κ. No formation energy or thermal conductivity was compared.", "properties": {"density": {"bar": "met", "least_change_taken_as_resolved": "10%"}, "Young's modulus": {"bar": "missed, with an error in a change of 20%, against a bar of 13% and 44% for predicting no change", "least_change_taken_as_resolved": "22%"}, "refractive index": {"bar": "missed, with an error in a change of 11%, against a bar of 3.5% and 22% for predicting no change", "least_change_taken_as_resolved": "13%"}, "mean bond length": {"bar": "missed, with an error in a change of 2.7% among films, against a bar of 2% and 22% for predicting no change", "least_change_taken_as_resolved": "4%"}, "mean coordination number": {"bar": "missed, with an error in a change of 13% (15% among films), against a bar of 10% and 69% for predicting no change", "least_change_taken_as_resolved": "17%"}}, "failed": {"Tauc gap, between like materials": "an error in a change of 29%, against a bar of 9% and 24% for predicting no change"}}, "atoms_in_the_cell": {"As": 18, "Ge": 36, "Te": 46}, "density_g_per_cm3": 5.222, "youngs_modulus_gpa": 26.709, "mean_coordination": 2.88, "mean_bond_length_angstrom": 2.61, "formation_energy_ev_per_atom": 0.077, "bulk_modulus_gpa": 18.276, "shear_modulus_gpa": 10.629, "failures": [], "structure_from_the_learned_potential": {"cubic_cell_side_angstrom": 14.643, "positions_angstrom": {"As": [[14.552, 10.635, 6.194], [7.112, 0.333, 7.096], [8.207, 5.066, 3.841], [8.591, 13.338, 1.467], [5.408, 3.901, 6.554], [4.557, 0.335, 7.011], [1.462, 11.373, 11.371], [4.587, 2.388, 8.379], [10.403, 1.166, 4.325], [12.085, 4.651, 10.144], [11.654, 6.182, 14.287], [11.24, 13.739, 13.5], [13.383, 14.093, 12.289], [13.061, 12.735, 1.493], [12.188, 0.27, 0.791], [0.826, 12.875, 0.745], [9.373, 2.537, 0.257], [13.2, 13.394, 3.865]], "Ge": [[3.677, 12.911, 13.565], [14.191, 5.709, 14.246], [0.427, 11.864, 4.158], [7.529, 2.744, 6.839], [3.403, 4.06, 0.957], [0.503, 6.943, 12.114], [7.705, 0.499, 9.582], [14.299, 4.958, 2.317], [4.253, 6.629, 13.143], [6.934, 0.242, 14.394], [9.062, 11.079, 10.358], [3.975, 1.976, 14.278], [5.373, 8.637, 7.997], [2.299, 3.258, 8.025], [4.479, 7.929, 2.497], [3.79, 10.822, 4.945], [8.708, 14.184, 5.239], [5.7, 7.447, 0.41], [1.879, 13.56, 10.23], [11.487, 11.625, 4.245], [10.019, 0.734, 1.88], [7.017, 8.83, 11.957], [13.488, 8.739, 11.495], [9.265, 3.244, 5.12], [0.003, 0.815, 14.078], [13.226, 1.023, 9.845], [10.832, 3.494, 8.361], [9.204, 6.927, 2.421], [11.503, 3.788, 0.355], [0.722, 5.74, 9.89], [2.341, 4.145, 4.401], [11.095, 8.283, 10.872], [7.213, 6.952, 5.226], [5.423, 0.515, 10.903], [0.68, 8.024, 3.621], [14.567, 12.111, 13.195]], "Te": [[4.502, 14.356, 1.094], [13.429, 3.253, 13.222], [7.539, 7.02, 7.746], [5.118, 2.499, 4.298], [8.248, 8.891, 3.828], [6.949, 13.478, 3.478], [6.193, 2.495, 12.981], [4.629, 6.849, 4.86], [0.591, 10.421, 1.969], [9.959, 5.932, 10.974], [10.172, 11.163, 2.012], [13.029, 10.036, 13.721], [6.015, 10.684, 6.278], [2.617, 8.499, 12.31], [2.574, 13.131, 4.889], [6.275, 4.219, 2.274], [6.408, 10.356, 9.921], [9.521, 9.442, 12.705], [10.574, 9.644, 8.719], [12.529, 9.343, 5.118], [0.653, 3.059, 10.077], [2.496, 0.545, 12.378], [4.204, 13.148, 8.966], [11.587, 1.167, 7.632], [2.722, 4.522, 13.008], [6.299, 13.115, 12.455], [9.843, 13.638, 9.786], [5.965, 9.862, 14.13], [4.415, 10.51, 2.442], [0.184, 14.14, 8.357], [13.196, 6.418, 8.553], [2.02, 8.989, 5.877], [8.028, 6.239, 0.151], [2.245, 6.931, 1.647], [14.629, 5.755, 4.886], [8.337, 3.212, 9.347], [9.698, 1.105, 12.701], [10.878, 4.935, 6.204], [2.755, 5.842, 8.223], [6.241, 6.392, 11.425], [1.357, 2.833, 2.162], [12.163, 3.461, 2.822], [11.725, 7.383, 1.961], [14.104, 10.627, 9.81], [10.03, 12.219, 6.305], [1.266, 2.216, 5.91]]}}, "structure_relaxed_by_dft": {"cubic_cell_side_angstrom": 14.622, "positions_angstrom": {"As": [[0.064, 10.75, 6.262], [7.015, 0.138, 6.851], [8.141, 4.98, 3.764], [8.609, 13.275, 1.427], [5.357, 3.83, 6.596], [3.539, 0.499, 7.302], [1.358, 11.226, 11.349], [4.442, 2.434, 8.479], [10.46, 1.209, 4.255], [12.022, 4.624, 10.076], [11.634, 6.04, 14.161], [11.239, 13.681, 13.43], [13.383, 14.029, 12.226], [13.179, 12.719, 1.511], [12.21, 0.23, 0.742], [0.932, 12.889, 0.653], [9.367, 2.468, 0.252], [13.343, 13.476, 3.845]], "Ge": [[3.569, 13.046, 13.706], [14.163, 5.479, 14.126], [0.609, 11.934, 4.172], [7.428, 2.547, 6.764], [3.271, 4.379, 0.854], [0.366, 6.89, 12.106], [7.729, 0.3, 9.254], [14.255, 5.178, 2.345], [4.188, 6.592, 12.99], [6.932, 0.294, 14.384], [9.166, 11.259, 10.735], [4.019, 2.124, 14.279], [5.486, 8.648, 8.102], [2.266, 3.479, 8.043], [4.469, 7.888, 2.457], [3.964, 10.785, 4.971], [8.882, 14.217, 5.325], [5.619, 7.321, 0.323], [1.839, 13.434, 10.287], [11.622, 11.7, 4.265], [10.05, 0.652, 1.84], [7.087, 8.776, 11.9], [13.332, 8.689, 11.626], [9.173, 3.197, 5.093], [0.048, 0.831, 13.959], [13.075, 0.88, 9.675], [10.835, 3.428, 8.245], [9.127, 6.871, 2.287], [11.516, 3.692, 0.31], [0.597, 5.803, 9.844], [2.389, 4.232, 4.33], [10.965, 8.189, 11.066], [7.216, 6.884, 5.175], [5.537, 0.438, 10.747], [0.609, 8.09, 3.819], [14.516, 12.022, 13.177]], "Te": [[4.52, 14.499, 1.175], [13.286, 3.093, 13.004], [7.589, 6.926, 7.689], [4.924, 2.377, 4.391], [8.33, 8.828, 3.83], [7.141, 13.443, 3.54], [6.197, 2.512, 12.904], [4.644, 6.843, 4.84], [0.895, 10.505, 1.995], [9.881, 5.807, 10.981], [10.309, 11.217, 2.019], [12.963, 9.997, 13.88], [6.155, 10.695, 6.351], [2.454, 8.457, 12.395], [2.824, 13.133, 4.879], [6.172, 4.031, 2.331], [6.6, 10.426, 9.912], [9.467, 9.106, 13.025], [10.528, 9.669, 8.987], [12.674, 9.415, 5.192], [0.527, 3.132, 9.987], [2.444, 0.653, 12.325], [4.188, 13.202, 9.021], [11.961, 1.371, 7.238], [2.739, 4.458, 12.797], [6.212, 13.105, 12.504], [9.983, 13.749, 9.789], [5.877, 9.739, 13.998], [4.681, 10.452, 2.496], [0.249, 14.1, 8.309], [13.017, 6.472, 8.51], [2.15, 9.059, 5.995], [7.828, 5.923, 0.138], [2.115, 7.034, 1.69], [14.61, 5.796, 5.025], [8.34, 3.014, 9.25], [9.674, 1.06, 12.63], [10.717, 4.985, 6.168], [2.728, 6.063, 8.34], [6.064, 6.474, 11.164], [1.324, 2.993, 2.077], [12.276, 3.423, 2.764], [11.652, 7.295, 1.856], [13.82, 10.607, 9.911], [10.246, 12.252, 6.376], [1.241, 2.37, 5.897]]}}, "run_times": ["melt and quench on a learned NEP in LAMMPS, and an anneal on PET-MAD-S 1.6, 6 runs (100 atoms): 1,015 to 1,423 s each on 4 vCPUs (AMD EPYC).", "r²SCAN+rVV10 relaxation in VASP, 6 runs (100 atoms): 556 to 1,253 s each on 16 vCPUs (AMD EPYC, Intel Xeon).", "r²SCAN response to a field in VASP, 4 runs (100 atoms): 1,361 to 2,710 s each on 16 vCPUs (AMD EPYC, Intel Xeon).", "r²SCAN+rVV10 force constants in VASP, 4 runs (100 atoms): 555 to 950 s each on 16 vCPUs (AMD EPYC, Intel Xeon).", "r²SCAN+rVV10 elastic constants in VASP, 6 runs (100 atoms): 723 to 2,025 s each on 16 vCPUs (AMD EPYC, Intel Xeon).", "HSE06 levels in VASP, 4 runs (100 atoms): 226 to 274 s each on 16 vCPUs (AMD EPYC, Intel Xeon).", "r²SCAN optical spectrum in VASP, 4 runs (100 atoms): 441 to 866 s each on 16 vCPUs (AMD EPYC, Intel Xeon)."]}